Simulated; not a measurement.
{"formula": "CsRb3Te2", "space_group": "P-4m2", "property": "effective masses", "method": {"name": "r²SCAN+rVV10 without spin–orbit coupling or phonons, as the bare bands' conductivity masses, averaged over each edge's carriers at 300 K", "program": "The DFT code and BoltzTraP2 26.3.1", "known_error": "We have no test on bands as narrow as its holes', whose masses depend strongly on the functional, and whose real carriers often hop as small polarons, while in our tests the electrons' masses of 12 semiconductors were 8% off HSE06's."}, "notes": ["A carrier's mass is the harmonic mean over directions.", "The distance to the next band is the least at one k-point, among the states within 0.1 eV of the edge.", "Spin–orbit coupling on its heavy atoms can change the masses markedly.", "The remaining notes are on the crystal's structure and ground state.", "The gap in r²SCAN+rVV10 is typically 20 to 30% too narrow, by our tests.", "With spin–orbit coupling a gap in r²SCAN+rVV10 is usually too narrow, so it needn't be nearer the real one than the gap without."], "structure": {"cell": {"a": 6.068, "c": 8.581}, "sites": [["Cs", "1a", 0, 0, 0], ["Rb", "1b", 0.5, 0.5, 0], ["Rb", "1c", 0.5, 0.5, 0.5], ["Rb", "1d", 0, 0, 0.5], ["Te", "2g", 0, 0.5, 0.2578]], "relaxed_in": "r²SCAN+rVV10", "starting_structure": "a calculated one from the Open Quantum Materials Database"}, "values": {"electron_mass_mₑ": 0.32, "electron_masses_by_direction_mₑ": {"in the ab plane": 0.32, "along c": 0.33}, "electron_density_of_states_mass_mₑ": 0.32, "effective_density_of_conduction_states_at_300_K_per_cm3": 4.5e+18, "conduction_bottom_at": "Γ", "distance_to_the_next_conduction_band_eV": 0.69, "hole_mass_mₑ": 4.0, "hole_masses_by_direction_mₑ": {"in the ab plane": 5.7, "along c": 2.5}, "hole_density_of_states_mass_mₑ": 3.8, "effective_density_of_valence_states_at_300_K_per_cm3": 1.9e+20, "valence_top_at": "M", "distance_to_the_next_valence_band_eV": 0.0}, "ground_state": {"method": "r²SCAN+rVV10", "program": "dft", "energy_above_hull_meV_per_atom": 28, "magnetic_order": "none"}, "run_times": {"this_property": ["r²SCAN+rVV10 single point with band energies (6 atoms, 36 k-points, bands at 30 k-points): 19 s on 4 vCPUs (Intel Xeon).", "r²SCAN+rVV10 single point with band energies, 4 runs (6 atoms, 36 k-points): from 7 s (bands at 85 k-points) to 21 s (bands at 320 k-points) on 16 vCPUs (Intel Xeon), summing to 59 s.", "BoltzTraP2, band interpolation and Boltzmann transport (6 atoms, 6 bands, 256 irreducible k-points): 5 s on 4 vCPUs (AMD EPYC).", "Together these used 17 vCPU-minutes."]}}